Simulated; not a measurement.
{"material": "amorphous Ti₀.₉La₀.₁O₁.₉₅ on GaN", "family": "amorphous insulators on GaN and silicon carbide", "design": {"channel": "GaN", "host": "Ti", "guest": "La", "share": 0.1, "nitrogen": 0}, "what": "one cell of amorphous Ti₀.₉La₀.₁O₁.₉₅", "formula": "La4Ti31O68", "method": "Quenched from the melt with the learned potential PET-MAD, which also gave the vibrations, and relaxed with its cell in r²SCAN (our DFT code). The gap with vibrations is from one snapshot, so its difference from the gap at rest is noisy. A gap is at Γ. It passes over one filled level for every 20 anions, and up to as many empty ones that are spread over fewer than ten atoms. The number of empty levels that are passed over is 1 in r²SCAN, 1 in HSE06, and in dielectric-dependent PBE0 1 at rest and 2 in the snapshot. So those four gaps may not all end on the same level. With 1 empty level passed over in each, and the same filled ones, the gaps would be 3.30, 4.46, 5.00 and 4.75 eV. Our DFT code is version 0.2.0, and VASP is version 6.6.1, in our patched build r10. PET-MAD gives forces in two ways, as the gradient of its energy and by a quicker direct prediction, which needn't agree with it. This cell was quenched with the gradient, and the glasses in the method's own check against measurements with the direct forces. The optical permittivity is from r²SCAN in VASP.", "check_against_measurements": {"summary": "Barriers for holes were compared with 18 photoemission values from three groups, mostly of simple oxides on GaN. A change of insulator within one group's values was 0.63 eV off, against 1.03 eV for predicting no change, but among the metal oxides alone it was hardly better than predicting no change. Barriers for electrons failed the same check (1.6 eV off, no better than no change), and oxynitrides, the interface's own dipole and the other properties are unchecked.", "properties": {"barrier for holes": {"bar": "missed, with an error in a change of 0.63 eV, where 0.5 was allowed and predicting no change gives 1.03", "least_change_taken_as_resolved": "0.65 eV"}}, "failed": {"barrier for electrons": "an error in a change of 1.63 eV, against a bar of 0.50 and 1.60 for predicting no change"}}, "known_limit": "Against 12 measured cases on GaN and SiC, ten of this method's conduction edges were within about 0.8 eV, as often high as low. MgO's was about 3 eV too low, and that of an oxide of Al and Ti 1.5 eV too high. So a change in the barrier for electrons between insulators was no better than predicting none.", "caveats": ["By our own rule, a cell is partly crystallised if its cations' strongest Bragg peak is over half a perfect crystal's. Glassy ones have 0.15 to 0.4 of it, and some lie between.", "The hybrid's gaps of these glasses can miss those of real films by about 2 eV either way. Silica's is 9.9 eV against a measured 8.9 (Afanas'ev and Stesmans, 2000), and MgO's barriers on GaN are 2.3 eV for holes and 0.1 for electrons, against a measured 1.2 and 2.8 (Supardan and colleagues, 2019)."], "quench_ps": 13.8, "partly_crystallised": false, "density_g_cm3": 3.713, "optical_permittivity_zz": 4.426, "gap_ev": {"r2scan": 3.298, "hse06": 4.463, "dielectric_dependent_pbe0": 4.998, "dielectric_dependent_pbe0_with_vibrations": 4.836}, "cations": {"La": {"anions_around": 8.25, "median_bond_angstrom": 2.582}, "Ti": {"anions_around": 5.065, "median_bond_angstrom": 1.908}}, "largest_force_left_ev_angstrom": 0.02, "structure_from_learned_potential": {"lattice_angstrom": [[11.194, 0.0, 0.0], [0.0, 11.194, 0.0], [0.0, 0.0, 11.194]], "sites_fractional": [["O", 0.8648, 0.1151, 0.3946], ["O", 0.1365, 0.5717, 0.5147], ["O", 0.2793, 0.9147, 0.4165], ["Ti", 0.9216, 0.1309, 0.9352], ["O", 0.6954, 0.8808, 0.312], ["O", 0.6078, 0.0656, 0.729], ["Ti", 0.5001, 0.568, 0.4383], ["O", 0.6936, 0.5221, 0.2861], ["O", 0.0672, 0.3667, 0.088], ["Ti", 0.2067, 0.0658, 0.912], ["O", 0.4395, 0.2725, 0.1933], ["O", 0.9592, 0.7568, 0.8603], ["O", 0.3793, 0.8217, 0.6415], ["La", 0.1778, 0.2002, 0.649], ["O", 0.4489, 0.7471, 0.8629], ["Ti", 0.5806, 0.758, 0.9663], ["O", 0.8968, 0.5373, 0.5546], ["Ti", 0.2384, 0.4366, 0.0892], ["O", 0.7929, 0.1908, 0.6142], ["Ti", 0.2608, 0.0349, 0.3087], ["Ti", 0.014, 0.495, 0.4515], ["O", 0.3062, 0.5428, 0.1729], ["Ti", 0.6513, 0.0718, 0.8871], ["O", 0.7469, 0.4216, 0.7248], ["O", 0.6002, 0.2171, 0.4928], ["Ti", 0.8475, 0.297, 0.7414], ["O", 0.7655, 0.7097, 0.4776], ["O", 0.2104, 0.1458, 0.0624], ["O", 0.1444, 0.5304, 0.9675], ["O", 0.6163, 0.6224, 0.0488], ["Ti", 0.9768, 0.4505, 0.9729], ["O", 0.9535, 0.1491, 0.0988], ["Ti", 0.1323, 0.5833, 0.8148], ["O", 0.8072, 0.3623, 0.43], ["Ti", 0.6502, 0.8379, 0.4517], ["O", 0.3519, 0.3811, 0.9829], ["O", 0.4948, 0.4085, 0.3677], ["Ti", 0.9319, 0.964, 0.508], ["La", 0.3328, 0.7367, 0.245], ["O", 0.0239, 0.0941, 0.5467], ["La", 0.7964, 0.0296, 0.2173], ["Ti", 0.6603, 0.0867, 0.5788], ["Ti", 0.4219, 0.2834, 0.878], ["Ti", 0.5742, 0.2371, 0.1294], ["O", 0.7845, 0.167, 0.8402], ["Ti", 0.9157, 0.2331, 0.4911], ["O", 0.583, 0.0653, 0.143], ["O", 0.3554, 0.974, 0.9466], ["Ti", 0.8721, 0.8531, 0.9604], ["Ti", 0.4694, 0.9679, 0.0759], ["Ti", 0.102, 0.2081, 0.1571], ["Ti", 0.9735, 0.755, 0.2634], ["O", 0.545, 0.9711, 0.4964], ["O", 0.6226, 0.7813, 0.6419], ["O", 0.1681, 0.9997, 0.742], ["O", 0.3417, 0.5809, 0.4141], ["O", 0.9772, 0.8567, 0.6306], ["O", 0.3439, 0.1577, 0.3735], ["O", 0.9515, 0.881, 0.3679], ["O", 0.3438, 0.0857, 0.6047], ["O", 0.7665, 0.9568, 0.5407], ["O", 0.8591, 0.5231, 0.0562], ["O", 0.7868, 0.013, 0.9979], ["O", 0.2896, 0.3598, 0.5042], ["O", 0.9797, 0.5293, 0.8109], ["O", 0.0371, 0.3353, 0.4298], ["Ti", 0.0619, 0.8832, 0.7746], ["O", 0.1146, 0.0983, 0.2809], ["O", 0.9128, 0.3187, 0.9049], ["O", 0.5312, 0.7201, 0.3945], ["O", 0.2802, 0.7406, 0.0427], ["O", 0.2278, 0.4912, 0.7205], ["O", 0.1229, 0.7487, 0.2469], ["O", 0.902, 0.823, 0.1234], ["O", 0.6434, 0.3753, 0.0633], ["O", 0.508, 0.8145, 0.1093], ["O", 0.5786, 0.9345, 0.938], ["O", 0.1827, 0.7424, 0.7935], ["O", 0.4475, 0.5695, 0.6093], ["O", 0.3447, 0.9635, 0.1905], ["O", 0.3047, 0.1897, 0.8268], ["Ti", 0.2838, 0.818, 0.9161], ["Ti", 0.7824, 0.5613, 0.4264], ["O", 0.4912, 0.3592, 0.7525], ["O", 0.9391, 0.9746, 0.8533], ["O", 0.2214, 0.3286, 0.2358], ["O", 0.9806, 0.3049, 0.6544], ["Ti", 0.3499, 0.3128, 0.336], ["O", 0.61, 0.5982, 0.7768], ["Ti", 0.3845, 0.9533, 0.5434], ["Ti", 0.6508, 0.3287, 0.3907], ["Ti", 0.5935, 0.4676, 0.6897], ["La", 0.8177, 0.6742, 0.715], ["O", 0.642, 0.4979, 0.5212], ["O", 0.6826, 0.2402, 0.2562], ["O", 0.5421, 0.1853, 0.9515], ["O", 0.9352, 0.5927, 0.3328], ["Ti", 0.2801, 0.5081, 0.5611], ["O", 0.1411, 0.9158, 0.9444], ["O", 0.0698, 0.1584, 0.8729], ["Ti", 0.4915, 0.7201, 0.6983], ["Ti", 0.7062, 0.5099, 0.1173], ["O", 0.7376, 0.7765, 0.9045]]}, "structure_after_r2scan": {"lattice_angstrom": [[11.451, -0.053, 0.027], [-0.053, 10.938, -0.07], [0.027, -0.07, 11.167]], "sites_fractional": [["O", 0.8616, 0.1179, 0.3991], ["O", 0.1426, 0.5797, 0.521], ["O", 0.2939, 0.9092, 0.4061], ["Ti", 0.9245, 0.1343, 0.9371], ["O", 0.6946, 0.8823, 0.3164], ["O", 0.6064, 0.0718, 0.7353], ["Ti", 0.4997, 0.5719, 0.4445], ["O", 0.7038, 0.5264, 0.2842], ["O", 0.0691, 0.3667, 0.0942], ["Ti", 0.2051, 0.0621, 0.908], ["O", 0.4457, 0.2927, 0.1795], ["O", 0.9533, 0.7554, 0.8598], ["O", 0.3755, 0.8283, 0.6436], ["La", 0.1702, 0.2088, 0.6539], ["O", 0.4407, 0.7402, 0.8623], ["Ti", 0.5803, 0.744, 0.9566], ["O", 0.9019, 0.5426, 0.5549], ["Ti", 0.2396, 0.4284, 0.0846], ["O", 0.7904, 0.1987, 0.6182], ["Ti", 0.2712, 0.0352, 0.3027], ["Ti", 0.0189, 0.5082, 0.4528], ["O", 0.3028, 0.5376, 0.1721], ["Ti", 0.6529, 0.0723, 0.893], ["O", 0.7478, 0.4339, 0.7309], ["O", 0.595, 0.2263, 0.5107], ["Ti", 0.8453, 0.3035, 0.7473], ["O", 0.7623, 0.7106, 0.4841], ["O", 0.208, 0.1433, 0.0602], ["O", 0.1494, 0.5199, 0.961], ["O", 0.6224, 0.6104, 0.0433], ["Ti", 0.9834, 0.4532, 0.9786], ["O", 0.9569, 0.1426, 0.1023], ["Ti", 0.1355, 0.566, 0.8059], ["O", 0.8002, 0.3668, 0.4344], ["Ti", 0.6502, 0.8396, 0.4569], ["O", 0.353, 0.3824, 0.9736], ["O", 0.4987, 0.4128, 0.368], ["Ti", 0.9256, 0.9664, 0.5118], ["La", 0.3323, 0.7359, 0.2443], ["O", 0.0155, 0.0989, 0.5516], ["La", 0.7939, 0.0306, 0.2194], ["Ti", 0.6577, 0.0907, 0.5862], ["Ti", 0.4223, 0.2792, 0.873], ["Ti", 0.5779, 0.2379, 0.1298], ["O", 0.7868, 0.1661, 0.8426], ["Ti", 0.9111, 0.2401, 0.496], ["O", 0.5803, 0.0619, 0.1336], ["O", 0.3519, 0.9697, 0.9406], ["Ti", 0.8688, 0.8537, 0.9629], ["Ti", 0.4693, 0.9604, 0.0649], ["Ti", 0.1032, 0.2021, 0.16], ["Ti", 0.9764, 0.7593, 0.2616], ["O", 0.5457, 0.9771, 0.5024], ["O", 0.6154, 0.7848, 0.6442], ["O", 0.1607, 0.9995, 0.7412], ["O", 0.3445, 0.5823, 0.4135], ["O", 0.9686, 0.8553, 0.6335], ["O", 0.3661, 0.1575, 0.3568], ["O", 0.9496, 0.8835, 0.3699], ["O", 0.3275, 0.0907, 0.5888], ["O", 0.7632, 0.9595, 0.5471], ["O", 0.8714, 0.5353, 0.0619], ["O", 0.7833, 0.0124, 1.0], ["O", 0.2867, 0.3564, 0.4905], ["O", 0.9841, 0.5241, 0.8126], ["O", 0.0299, 0.3443, 0.4316], ["Ti", 0.0576, 0.8773, 0.7754], ["O", 0.1252, 0.0957, 0.2855], ["O", 0.911, 0.3207, 0.9126], ["O", 0.5298, 0.7251, 0.3979], ["O", 0.2758, 0.7364, 0.0405], ["O", 0.2245, 0.4625, 0.7122], ["O", 0.1233, 0.7533, 0.2474], ["O", 0.9019, 0.8283, 0.1253], ["O", 0.6743, 0.3623, 0.0695], ["O", 0.5058, 0.8032, 0.0988], ["O", 0.5764, 0.928, 0.9289], ["O", 0.1764, 0.7303, 0.7883], ["O", 0.4432, 0.5681, 0.6126], ["O", 0.3459, 0.96, 0.1804], ["O", 0.3051, 0.1839, 0.8227], ["Ti", 0.2805, 0.8098, 0.9115], ["Ti", 0.7858, 0.56, 0.4264], ["O", 0.4952, 0.356, 0.7495], ["O", 0.9406, 0.9748, 0.8584], ["O", 0.2264, 0.3208, 0.2307], ["O", 0.9753, 0.3105, 0.66], ["Ti", 0.3556, 0.3164, 0.3264], ["O", 0.6022, 0.6041, 0.7838], ["Ti", 0.3851, 0.9568, 0.5393], ["Ti", 0.6452, 0.3292, 0.4], ["Ti", 0.595, 0.47, 0.693], ["La", 0.8153, 0.6782, 0.7153], ["O", 0.6396, 0.5023, 0.5243], ["O", 0.6691, 0.2299, 0.2694], ["O", 0.5422, 0.1895, 0.9507], ["O", 0.936, 0.5995, 0.3343], ["Ti", 0.281, 0.5047, 0.556], ["O", 0.1407, 0.9094, 0.9401], ["O", 0.0703, 0.1633, 0.8752], ["Ti", 0.4847, 0.7239, 0.698], ["Ti", 0.7204, 0.5102, 0.1172], ["O", 0.7372, 0.7744, 0.9056]]}, "run_times": ["r²SCAN and HSE06 on the channel's crystal in our DFT code (4 atoms): 11 s on 16 vCPUs (Intel Xeon).", "melt and quench of the insulator on the channel with PET-MAD, 10 runs (286 atoms): 755 to 1,679 s each on 16 vCPUs (AMD EPYC, Intel Xeon).", "r²SCAN relaxation of the stack in our DFT code, 10 runs (376 atoms): 482 to 861 s each on 16 vCPUs (AMD EPYC, Intel Xeon).", "melt, quench and vibrations of the glass with PET-MAD, on its energy's gradient, 6 runs (103 atoms): 3,712 to 4,238 s each on 4 vCPUs (AMD EPYC).", "r²SCAN relaxation of the glass in our DFT code, 6 runs (103 atoms): 164 to 595 s each on 16 vCPUs (AMD EPYC, Intel Xeon).", "levels of the glass in our DFT code, once with HSE06 and twice with dielectric-dependent PBE0, 6 runs (103 atoms): 295 to 743 s each on 16 vCPUs (AMD EPYC, Intel Xeon)."]}